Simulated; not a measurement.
{"formula": "NiAsO4·H2O", "space_group": "C2/c", "property": "relaxed structure and formation energy", "method": {"name": "r²SCAN+U (U = 2.4 eV on Ni)", "program": "dft", "known_error": "On oxides and halides with a U in our tests, it missed measured formation enthalpies by 0.03 eV per atom and volumes by 1% on average. Its competing phases and elements may have used any of our builds. Put on one zero, their energies agreed within 0.13 meV per atom in nine of ten, but about one magnetic run in fifty ended in another state."}, "notes": ["A learned potential took the relaxation's first steps, and DFT finished it. No distortion of lower symmetry was looked for, except any that an order of spins or orbitals brings, so the crystal may be unstable against one.", "The hull is built from a list of measured and predicted phases of these elements, in the same method. Most of those were relaxed by a learned potential and then loosely by DFT, which in a few left the potential's cell as it was.", "The energies of the metals with a U, and of O₂, F₂ and Cl₂, each have a shift that is fitted to measured formation enthalpies.", "The formation energy leaves out zero-point energy, which matters with so much hydrogen.", "A label such as O1 counts that element's sites, in the structure's order.", "Our list of phases has no other structure of this formula, so none was compared.", "In our tests on oxides, the gap in r²SCAN with a U missed measured ones by 0.5 eV on average, and was about as often too wide as too narrow.", "r²SCAN+U can choose the wrong magnetic order, or give one to a crystal that really has none."], "caution": "Some of these results are doubtful; see the notes after them.", "values": {"formation_energy_eV_per_atom": -1.174, "energy_above_hull_meV_per_atom": 65, "band_gap_eV": 0.97, "gap_is_direct": false, "least_direct_gap_eV": 1.19, "density_g_per_cm3": 4.02, "volume_Å3_per_atom": 9.89, "magnetic_order": "antiferromagnetic", "kind_of_order_is_decided_in_this_method": true, "net_moment_μB_per_formula_unit": 0.0, "dimensions_of_bonding": 3, "is_polar": false, "nearest_neighbours_Å": {"H–O": 0.99, "As–O": 1.69, "Ni–O": 1.87}, "neighbours": {"Ni": "6 O (2 at 1.87, 2 at 1.88 and 2 at 2.18 Å) [NiO₆ octahedron, uneven bonds, angles 83 to 97°]", "H": "1 O at 0.99 Å, facing 1 O at 1.66 Å (O–H···O 162°)", "As": "4 O (2 at 1.69 and 2 at 1.70 Å) [AsO₄ tetrahedron, angles 108 to 115°]", "O1": "2 H at 0.99 Å (106° apart) and 2 Ni at 2.18 Å (Ni–O–Ni 126°)", "O2": "1 As at 1.69 Å and 1 Ni at 1.87 Å (As–O–Ni 133°)", "O3": "1 H at 1.66 Å (bonded to another atom), 1 As at 1.70 Å and 1 Ni at 1.88 Å (As–O–Ni 124°)"}, "shortest_distances_of_other_pairs_Å": {"Ni–Ni": 3.88}, "lowest_mixture_of_other_formulas": [{"formula": "Ni3(AsO4)2·8H2O", "space_group": "C2/m", "share_of_atoms": 0.514, "formation_energy_eV_per_atom": -1.226, "structure_is_by_analogy": true}, {"formula": "NiAs2O6", "space_group": "P-31m", "share_of_atoms": 0.25, "formation_energy_eV_per_atom": -1.414, "structure_is_from": "the Materials Project"}, {"formula": "Ni3(AsO4)2", "space_group": "Cmce", "share_of_atoms": 0.181, "formation_energy_eV_per_atom": -1.414, "structure_is_from": "the Materials Project"}, {"formula": "O2", "share_of_atoms": 0.056}], "energy_above_that_mixture_meV_per_atom": 65}, "structure": {"cell": {"a": 6.831, "b": 7.812, "c": 7.265, "beta": 113.26}, "sites": [["Ni", "4c", 0.25, 0.25, 0], ["H", "8f", 0.0783, 0.0455, 0.6933], ["As", "4e", 0, 0.432, 0.25], ["O", "4e", 0, 0.8778, 0.25], ["O", "8f", 0.0207, 0.3097, 0.0673], ["O", "8f", 0.2271, 0.4511, 0.8518]], "relaxed_in": "r²SCAN+U (U = 2.4 eV on Ni)", "before_relaxation": {"source": "a calculated one from the Open Quantum Materials Database", "space_group": "C2/c", "cell": {"a": 6.707, "b": 7.932, "c": 7.282, "beta": 115.33}, "sites": [["Ni", "4c", 0.25, 0.25, 0], ["H", "8f", 0.0829, 0.049, 0.6932], ["As", "4e", 0, 0.4242, 0.25], ["O", "4e", 0, 0.874, 0.25], ["O", "8f", 0.0106, 0.3048, 0.0588], ["O", "8f", 0.237, 0.4577, 0.8544]]}}, "notes_on_the_results": {"notes": ["Through its 6 O, Ni shares corners with 2 Ni (Ni–O–Ni 126°) and 4 As. Through its 4 O, As shares corners with 4 Ni.", "The formation energy is relative to Ni's fitted energy, H₂ molecules, black As (not its usual form) and O₂'s fitted energy.", "Occupations of the d shells' natural orbitals, out of 1 for each spin, with U = 2.4 eV on Ni: Ni, majority 1.00 × 3, 0.99, 0.60 and minority 1.00 × 2, 0.99, 0.33, 0.18.", "The electrons with a U may settle in several states, and this is the lowest that a search found in this cell.", "The band gap is indirect, from Γ to the zone-boundary point k = (1, 0, −0.5). The least direct gap lies at the zone-boundary point k = (0.5, 0.5, −0.5). Here k is in the reciprocal axes of the conventional cell."]}, "run_times": {"relaxation_and_ground_state": ["The learned potential PET-OMat, first guess at the structure, which DFT may not use (18 atoms): 13 s on 4 vCPUs (AMD EPYC).", "r²SCAN+U single point, 9 runs (18 atoms): from 12 s (100 k-points, light settings) to 27 s (48 k-points, spin-polarised) on 4 vCPUs (Intel Xeon), summing to 3.0 min.", "r²SCAN+U single point, 14 runs (spin-polarised): from 8 s (18 atoms, 96 k-points, light settings) to 41 s (18 atoms, 245 k-points) on 16 vCPUs (Intel Xeon), summing to 4.3 min.", "r²SCAN+U search for the lowest filling of the orbitals, 3 runs (18 atoms, 18 k-points, spin-polarised, light settings): 24 to 52 s each on 4 vCPUs (Intel Xeon), summing to 2.0 min.", "r²SCAN+U relaxation (18 atoms, 96 k-points, spin-polarised, 8 steps): 36 s on 16 vCPUs (Intel Xeon).", "r²SCAN+U single point with band energies, 2 runs (18 atoms, 245 k-points, spin-polarised): 31 s (bands at 58 k-points) and 40 s (bands at 386 k-points) on 16 vCPUs (Intel Xeon).", "Together these used 2.0 vCPU-hours."]}}